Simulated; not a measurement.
{"formula": "LiCaOCl", "space_group": "P6_3mc", "property": "relaxed structure and formation energy", "method": {"name": "r²SCAN", "program": "dft", "known_error": "On oxides and halides in our tests, it missed measured formation enthalpies by 0.07 eV per atom and volumes by 1% on average. Its competing phases and elements may have used any of our builds. Put on one zero, their energies agreed within 0.13 meV per atom in nine of ten, but about one magnetic run in fifty ended in another state."}, "notes": ["A learned potential took the relaxation's first steps, and DFT finished it. No distortion of lower symmetry was looked for, except any that an order of spins or orbitals brings, so the crystal may be unstable against one.", "The hull is built from a list of measured and predicted phases of these elements, in the same method. Most of those were relaxed by a learned potential and then loosely by DFT, which in a few left the potential's cell as it was.", "The formation energy is relative to bcc Li, fcc Ca, O₂ molecules and Cl₂ molecules.", "Our list of phases has no other structure of this formula, so none was compared.", "The gap in r²SCAN is typically 20 to 30% too narrow, by our tests."], "structure": {"cell": {"a": 3.693, "c": 11.598}, "sites": [["Li", "2a", 0, 0, 0], ["Ca", "2b", "1/3", "2/3", 0.2119], ["O", "2a", 0, 0, 0.1544], ["Cl", "2b", "1/3", "2/3", 0.8998]], "relaxed_in": "r²SCAN", "before_relaxation": {"source": "a calculated one from the Open Quantum Materials Database", "space_group": "P6_3mc", "cell": {"a": 3.699, "c": 11.653}, "sites": [["Li", "2a", 0, 0, 0], ["Ca", "2b", "1/3", "2/3", 0.2139], ["O", "2a", 0, 0, 0.1571], ["Cl", "2b", "1/3", "2/3", 0.9025]]}}, "values": {"formation_energy_eV_per_atom": -2.58, "energy_above_hull_meV_per_atom": 65, "cohesive_energy_eV_per_atom": 4.53, "band_gap_eV": 4.87, "gap_is_direct": false, "least_direct_gap_eV": 5.19, "density_g_per_cm3": 2.39, "volume_Å3_per_atom": 17.13, "magnetic_order": "none", "dimensions_of_bonding": 3, "is_polar": true, "nearest_neighbours_Å": {"Li–O": 1.79, "Ca–O": 2.23, "Li–Cl": 2.43}, "neighbours": {"Li": "1 O at 1.79 Å and 3 Cl at 2.43 Å [LiOCl₃ tetrahedron, angles 99 to 119°]", "Ca": "3 O at 2.23 Å and 3 Cl at 3.05 Å [CaO₃Cl₃ octahedron, uneven bonds, angles 75 to 111°; 1 more Cl at 3.62 Å]", "O": "1 Li at 1.79 Å and 3 Ca at 2.23 Å", "Cl": "3 Li at 2.43 Å and 3 Ca at 3.05 Å"}, "shortest_distances_of_other_pairs_Å": {"Li–Ca": 3.25, "Li–Li": 3.69, "Ca–Ca": 3.69}, "lowest_mixture_of_other_formulas": [{"formula": "CaO", "space_group": "Fm-3m", "share_of_atoms": 0.5, "formation_energy_eV_per_atom": -3.219, "structure_is_from": "the Materials Project"}, {"formula": "LiCl", "space_group": "Fm-3m", "share_of_atoms": 0.5, "formation_energy_eV_per_atom": -2.071, "structure_is_from": "the Materials Project"}], "energy_above_that_mixture_meV_per_atom": 65}, "notes_on_the_results": {"notes": ["Through its 1 O and 3 Cl, Li shares edges with 3 Ca, and corners with 6 Li (Li–Cl–Li 99°) and 6 Ca. Through its 3 O and 3 Cl, Ca shares edges with 3 Li and 6 Ca, and corners with 6 Li.", "No moments survive from a start with parallel spins.", "The band gap is indirect, from M to Γ. The least direct gap lies at Γ."]}, "run_times": {"relaxation_and_ground_state": ["The learned potential PET-MAD, first guess at the structure, which DFT may not use (8 atoms): 16 s on 4 vCPUs (AMD EPYC).", "r²SCAN single point, 2 runs (8 atoms): 14 s (72 k-points, spin-polarised) and 16 s (400 k-points) on 4 vCPUs (Intel Xeon).", "r²SCAN relaxation (8 atoms, 72 k-points, 6 steps): 13 s on 4 vCPUs (Intel Xeon).", "r²SCAN single point with band energies, 2 runs (8 atoms, 72 k-points): 10 s (bands at 18 k-points) and 19 s (bands at 63 k-points) on 4 vCPUs (Intel Xeon).", "Together these used 5.9 vCPU-minutes."]}}